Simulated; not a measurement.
{"molecule": "V(OiPr)2", "what": "The cross section and rate for the ionisation of diisopropoxovanadium by electrons, with its polarisability, in the gas", "formula": "C6H14O2V", "ligands": {"OiPr": "isopropoxo"}, "about": "Each species is calculated as one molecule in vacuum, in its lowest form found. Molecules are chosen to fill series, and some have never been made.", "series": ["The ions of M(OiPr)2, in the gas", "The ions of VX2, in the gas", "The ions of V(OiPr)ₙ, in the gas"], "method": {"structure": "The lowest form found of the neutral, a quartet, from starts that the learned potential OrbMol-v2 proposed. It was relaxed in ωB97X-D3(BJ), in PySCF.", "cross_section": "The binary-encounter-Bethe (BEB) model of Kim and Rudd (Phys. Rev. A 50, 3954), a formula with no fitted constant, on the binding and kinetic energies of Hartree–Fock orbitals from PySCF 2.15.1. Those are in def2-TZVP. The level with the largest share (98%) of the orbital that ωB97X-D3(BJ)'s ion lacks is moved to ωB97M-V's vertical ionisation energy, as is any that lies above that, and the others keep Hartree–Fock's energies, which are often too deep. The rates depend strongly on those levels, so they're rougher than the peak. It's the total over all the ions that a collision gives, but leaves out excitation followed by autoionisation. Orbitals of like energies are listed together. Atoms beyond Ne have that basis uncontracted, and SBKJC core potentials, after Huo and Kim (Chem. Phys. Lett. 319, 576). Ionisation from those cores is left out.", "on_G₀W₀'s_levels": "The same sum, on ωB97X-D3(BJ)'s orbitals in that basis, with their binding energies from PySCF's G₀W₀ (density-fitted, by analytic continuation), and with no level moved. Each estimates a band of the photoelectron spectrum, without spin–orbit coupling, though beyond about 20 eV a real band often breaks up into satellites. Levels that DFT puts deeper than 40 eV only keep DFT's energies, and are marked so. A level's make-up is Löwdin's, in the free atoms' orbitals. Each spin has levels of its own, which only roughly stand for the ion's multiplets.", "dipole_and_polarisability": "ωB97M-V without its VV10 term, in PySCF, with all electrons in x2c-TZVPPall and diffuse functions. The polarisability is the electronic part alone, from the dipole in small static fields."}, "checks_against_measurements": ["On 1 measured peak cross section of a transition metal's compound, BEB on Hartree–Fock's levels is off by 0.30 Å² (2.0%), but that is too few to judge. BEB on G₀W₀'s levels is off by 9.7%.", "The rates, and the cross sections away from the peak, aren't checked.", "On 23 measured first photoelectron bands of transition metals' compounds (mostly closed shells), G₀W₀ is off by a mean of 0.25 eV (2.6%) and at most 0.7 eV, which passes the limit of 5% that was set beforehand. Their deeper levels aren't checked.", "On 16 measured polarisabilities (of hydrides, halides, three metallocenes and OsO4), ωB97M-V is off by a mean of 0.31 Å³ (3.6%), which passes the limit of 6% that was set beforehand, as do its trends. It had no case like this one, so this counts as unchecked."], "vertical_ionisation_energy_eV": {"ωB97M-V": 7.1, "PBE0-D3(BJ)": 7.05, "r²SCAN-D4": 7.07, "B2GP-PLYP-D3(BJ)": 6.98}, "Hartree–Fock_orbitals_[binding_eV,kinetic_eV,electrons]": [[9.4, 78.3, 1, "moved to the ionisation energy"], [11.0, 51.5, 2], [11.4, 50.2, 4], [11.6, 48.9, 2], [11.9, 123.4, 2], [13.5, 34.2, 5], [13.7, 37.5, 3], [14.1, 41.9, 2], [14.4, 27.1, 4], [14.5, 35.8, 2], [15.9, 35.0, 4], [16.2, 36.0, 2], [16.6, 33.8, 2], [17.3, 33.3, 2], [17.7, 36.4, 1], [17.8, 40.1, 1], [21.0, 40.9, 2], [21.5, 42.6, 2], [25.2, 35.1, 4], [27.7, 41.7, 4], [35.0, 69.6, 3], [35.5, 69.9, 1], [50.2, 74.2, 2], [52.7, 72.0, 1], [56.9, 74.2, 1], [58.1, 74.2, 2], [84.2, 40.7, 1], [89.7, 40.9, 1], [305.5, 436.0, 12], [558.1, 794.4, 4]], "BEB_cross_section_Å²": {"8 eV": 0.0682, "10 eV": 0.224, "12 eV": 0.558, "15 eV": 2.2, "20 eV": 6.82, "30 eV": 14.0, "50 eV": 20.3, "70 eV": 22.1, "100 eV": 21.9, "200 eV": 18.0, "500 eV": 10.9, "1000 eV": 6.66}, "its_peak": {"eV": 82, "Å²": 22.2}, "BEB_rate_coefficient_for_Maxwellian_electrons_m³_per_s": {"kT = 2 eV": {"value": 4.6e-16, "with_the_methods'_highest_and_lowest_ionisation_energies": [4.6e-16, 4.8e-16]}, "kT = 3 eV": {"value": 3.6e-15, "with_the_methods'_highest_and_lowest_ionisation_energies": [3.6e-15, 3.6e-15]}, "kT = 5 eV": {"value": 2.5e-14, "with_the_methods'_highest_and_lowest_ionisation_energies": [2.5e-14, 2.5e-14]}, "kT = 10 eV": {"value": 1.4e-13, "with_the_methods'_highest_and_lowest_ionisation_energies": [1.4e-13, 1.4e-13]}}, "on_G₀W₀'s_levels": {"G₀W₀_levels_[binding_eV,kinetic_eV,electrons,make-up]": [[7.3, 73.7, 1, "53% V 3d, 41% V 4s"], [7.9, 122.1, 2, "98% V 3d"], [10.0, 55.0, 4, "68% O 2p"], [10.5, 53.8, 4, "48% O 2p, 25% C 2p"], [12.8, 34.5, 6, "53% C 2p, 33% H 1s"], [12.9, 38.6, 2, "39% C 2p, 33% H 1s"], [13.1, 43.9, 2, "43% C 2p, 32% O 2p"], [13.7, 36.6, 2, "50% C 2p, 30% H 1s"], [13.8, 27.7, 4, "59% C 2p, 38% H 1s"], [14.7, 34.3, 4, "60% C 2p"], [15.3, 35.1, 4, "57% C 2p"], [16.0, 33.8, 2, "53% C 2p, 20% H 1s"], [16.3, 38.6, 2, "46% C 2p, 26% O 2p"], [19.0, 42.0, 2, "28% H 1s, 26% C 2p"], [19.3, 44.4, 2, "25% C 2s, 24% H 1s"], [22.4, 36.0, 4, "48% C 2s, 33% H 1s"], [24.2, 43.6, 4, "50% C 2s, 22% H 1s"], [29.8, 69.3, 4, "61% O 2s"], [45.2, 73.7, 2, "100% V 3p", "DFT's"], [47.0, 71.9, 1, "96% V 3p", "DFT's"], [48.9, 73.8, 3, "99% V 3p", "DFT's"], [73.4, 40.4, 1, "98% V 3s", "DFT's"], [76.3, 40.7, 1, "98% V 3s", "DFT's"], [279.7, 435.5, 12, "99% C 1s", "DFT's"], [522.2, 793.8, 4, "100% O 1s", "DFT's"]], "BEB_cross_section_Å²": {"8 eV": 0.0592, "10 eV": 0.389, "12 eV": 1.32, "15 eV": 3.75, "20 eV": 9.3, "30 eV": 17.3, "50 eV": 24.0, "70 eV": 25.7, "100 eV": 25.3, "200 eV": 20.5, "500 eV": 12.3, "1000 eV": 7.5}, "its_peak": {"eV": 78, "Å²": 25.8}, "BEB_rate_coefficient_for_Maxwellian_electrons_m³_per_s": {"kT = 2 eV": 8e-16, "kT = 3 eV": 5.6e-15, "kT = 5 eV": 3.5e-14, "kT = 10 eV": 1.8e-13}, "agreement": "Its first level, at 7.29 eV, is 3% above ωB97M-V's vertical ionisation energy. Its peak is 16% above that on Hartree–Fock's levels, and its rate at kT = 3 eV is 58% above theirs."}, "in_ωB97M-V": {"dipole_moment_D": 0.14, "mean_polarisability_Å³": 18.7}, "atoms_in_ωB97X-D3(BJ)_Å": "V 0.000 0.000 0.000; C -3.876 -0.559 0.299; C -2.771 -0.851 1.310; C -2.691 -2.333 1.667; O -1.535 -0.419 0.800; H -4.863 -0.848 0.696; H -3.900 0.514 0.055; H -3.696 -1.122 -0.632; H -2.975 -0.276 2.234; H -3.635 -2.685 2.112; H -1.878 -2.511 2.388; H -2.488 -2.929 0.762; C 3.038 -0.760 -2.375; C 2.591 0.562 -1.759; C 2.233 1.602 -2.816; O 1.488 0.344 -0.916; H 3.277 -1.491 -1.587; H 2.233 -1.177 -3.001; H 3.932 -0.622 -3.004; H 3.417 0.959 -1.137; H 1.905 2.538 -2.339; H 1.412 1.230 -3.450; H 3.098 1.825 -3.461", "run_times": ["ωB97X-D3(BJ) relaxations of a neutral species, with its vibrations, and its single points in four functionals and with spin–orbit coupling, and its ions at that structure, its Hartree–Fock orbitals and its dipole in small fields, in PySCF (23 atoms): 2,878 s on 8 vCPUs (AMD EPYC).", "ωB97X-D3(BJ) single points of a neutral and its cation, with the neutral's Hartree–Fock orbitals and G0W0 levels, in PySCF (23 atoms): 482 s on 8 vCPUs (AMD EPYC)."]}